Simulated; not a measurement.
{"formula": "Ba2InGaO5", "space_group": "Imma", "property": "band gap under pressure", "method": {"name": "r²SCAN, from cells of slightly less and more volume with the shape and atoms relaxed, at 0 K", "program": "dft", "known_error": "In our tests of r²SCAN on nine mostly stiff crystals without moments, the gap's dE/d ln V was on average 1.0 eV from the measured one and its dE/dP 7 meV per GPa, though a soft crystal's error per GPa can be many times that."}, "notes": ["The remaining notes are on the crystal's structure and ground state.", "The gap of an oxide of Zn, Cd, In or tetravalent Sn in r²SCAN is often half the real one."], "structure": {"cell": {"a": 5.939, "b": 15.535, "c": 6.136}, "sites": [["Ba", "8h", 0, 0.1191, 0.5057], ["In", "4a", 0, 0, 0], ["Ga", "4e", 0, 0.25, 0.0651], ["O", "4c", 0.25, 0.25, 0.25], ["O", "8g", 0.25, 0.0113, 0.25], ["O", "8h", 0, 0.1459, 0.9296]], "relaxed_in": "r²SCAN", "starting_structure": "a calculated one from the Materials Project"}, "values": {"gap_slope_with_pressure_meV_per_GPa": 34.5, "gap_slope_with_log_volume_eV": -3.79, "least_direct_gap_slope_with_log_volume_eV": -3.79, "hydrostatic_bulk_modulus_GPa": 110}, "ground_state": {"method": "r²SCAN", "program": "dft", "energy_above_hull_meV_per_atom": 0, "band_gap_eV": 2.11, "magnetic_order": "none"}, "notes_on_the_results": {"notes": ["With 2% less and more volume (steps of 0.02 in ln V), and the shape and atoms relaxed, the pressure changes by +2.30 and −2.10 GPa, which is a bulk modulus of 110 GPa. Each 1% of volume changes a by 0.32%, b by 0.45% and c by 0.24%.", "The r²SCAN gap changes by +75 meV when squeezed and by −77 meV when stretched, so dE/d ln V is −3.79 eV and dE/dP is 34.5 meV per GPa.", "The gap stays direct, so the least direct gap has nearly the same slope.", "The remaining notes are on the crystal's structure and ground state.", "The crystal's relaxation began in space group Ima2 with 18 atoms in the primitive cell, and ended within 0.03 Å of the higher symmetry of space group Imma."]}, "run_times": {"this_property": ["r²SCAN relaxation in a fixed cell, 6 runs (18 atoms, 144 k-points): from 11 s (1 step) to 31 s (4 steps) on 16 vCPUs (AMD EPYC), summing to 1.9 min.", "r²SCAN single point with band energies, 3 runs (18 atoms, 32 k-points, bands at 31 k-points): 26 s each on 4 vCPUs (AMD EPYC), summing to 78 s.", "Together these used 36 vCPU-minutes."]}}